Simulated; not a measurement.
{"formula": "Cs2ZnGe3S8", "space_group": "P2_1/c", "property": "relaxed structure and ground state", "method": {"name": "r²SCAN-L", "program": "VASP 6.6.1", "in_general": "The crystal is relaxed with density functional theory in VASP, a plane-wave PAW code, using r²SCAN-L, a meta-GGA functional that takes the density's Laplacian in place of the orbitals' kinetic energy, with spin. DFT starts from a learned potential's guess (PET-MAD or PET-OMat) where that lies near the starting structure, and from the starting structure too where the guess goes far. A few collinear magnetic orders are tried wherever a moment survives, and the relaxation keeps the starting symmetry unless such an order lowers it. All this is at 0 K, for perfectly ordered crystals, without zero-point energy, spin–orbit coupling, a Hubbard U or long-range dispersion forces. VASP gives the energies, forces and stresses, and our own optimiser moves the atoms and the cell, with the stress corrected for the finite cutoff. With moments it converges badly in VASP at these settings. In our tests on 16 small magnets a tenth of its runs failed, and only four crystals had a result after four or more hours on 16 CPUs. Four elements that it doesn't take here converged in it to energies that seem too low by over 0.1 eV per atom, and a compound could do the same.", "caveats": ["In our tests this functional took one or more elements, which it isn't run on, to energies that seem too low by over 0.1 eV per atom. A compound could do the same."]}, "caution": "Some of these results are doubtful; see the notes after them.", "values": {"volume_Å3_per_atom": 28.44, "density_g_per_cm3": 3.36, "formation_energy_eV_per_atom": -0.83, "band_gap_eV": 2.33, "least_direct_gap_eV": 2.33, "magnetic_order": "none"}, "structure": {"cell": {"a": 7.302, "b": 17.059, "c": 15.385, "beta": 123.79}, "sites": [["Cs", "4e", 0.1651, 0.0594, 0.3919], ["Cs", "4e", 0.2239, 0.6516, 0.4479], ["Zn", "4e", 0.2021, 0.1467, 0.7374], ["Ge", "4e", 0.3091, 0.648, 0.7717], ["Ge", "4e", 0.4696, 0.0205, 0.2002], ["Ge", "4e", 0.4781, 0.6837, 0.2084], ["S", "4e", 0.1847, 0.6462, 0.8723], ["S", "4e", 0.1653, 0.5452, 0.6566], ["S", "4e", 0.169, 0.7482, 0.1593], ["S", "4e", 0.3223, 0.0331, 0.8427], ["S", "4e", 0.3152, 0.2368, 0.3354], ["S", "4e", 0.3526, 0.1395, 0.1249], ["S", "4e", 0.359, 0.564, 0.1326], ["S", "4e", 0.3314, 0.1488, 0.6288]], "relaxed_in": "r²SCAN-L", "starting_structure": "a calculated one from the Open Quantum Materials Database", "before_relaxation": {"space_group": "P2_1/c", "cell": {"a": 7.311, "b": 17.079, "c": 14.728, "beta": 116.02}, "sites": [["Cs", "4e", 0.1329, 0.0613, 0.3893], ["Cs", "4e", 0.2206, 0.6509, 0.4546], ["Zn", "4e", 0.2406, 0.1464, 0.743], ["Ge", "4e", 0.2767, 0.6491, 0.7772], ["Ge", "4e", 0.4628, 0.0204, 0.2021], ["Ge", "4e", 0.4766, 0.6847, 0.2061], ["S", "4e", 0.1095, 0.6475, 0.8701], ["S", "4e", 0.1696, 0.5441, 0.6673], ["S", "4e", 0.1764, 0.7418, 0.175], ["S", "4e", 0.3317, 0.0344, 0.8494], ["S", "4e", 0.3411, 0.2457, 0.3546], ["S", "4e", 0.3617, 0.1408, 0.1315], ["S", "4e", 0.3883, 0.5632, 0.1346], ["S", "4e", 0.3928, 0.149, 0.6312]]}}, "notes_on_the_results": {"notes": ["Relaxed Cs₂ZnGe₃S₈: space group P2_1/c, 56 atoms in the primitive cell, 28.44 Å³ per atom, 3.36 g/cm³", "Neighbours: Cs1 has 10 S at 3.49 to 4.33 Å, 1 Zn at 4.19 Å and 3 Ge (1 at 4.26, 1 at 4.27 and 1 at 4.38 Å) [1 more S at 4.96 Å]. Cs2 has 10 S at 3.60 to 4.19 Å [1 more S at 4.54 Å]. Zn has 4 S (1 at 2.33, 2 at 2.35 and 1 at 2.36 Å) [ZnS₄ tetrahedron, angles 107 to 113°]. Ge1, Ge2 and Ge3 have 4 S at 2.16 to 2.29 Å [GeS₄ tetrahedron, angles 95 to 117°]. S1 and S5 have 1 Ge at 2.16 to 2.19 Å, 1 Zn at 2.35 Å (Ge–S–Zn 102 to 107°) and 3 Cs (2 at 3.49 to 3.69 and 1 at 4.19 to 4.33 Å). S2 and S7 have 2 Ge at 2.23 to 2.29 Å (84 to 102° apart) and 3 Cs at 3.63 to 4.10 Å. S3 and S6 have 2 Ge at 2.23 to 2.28 Å (85 to 101° apart) and 2 Cs at 3.71 to 3.89 Å. S4 has 1 Ge at 2.17 Å, 1 Zn at 2.36 Å (Ge–S–Zn 101°) and 3 Cs (1 at 3.68, 1 at 3.73 and 1 at 3.79 Å). S8 has 1 Ge at 2.18 Å, 1 Zn at 2.33 Å (Ge–S–Zn 108°) and 1 Cs at 3.49 Å. The shortest Ge–Ge distance is 3.05 Å and Zn–Ge 3.50 Å.", "DFT ends in this structure from a learned potential's guess. From the starting structure it ends in a similar one, which isn't clearly lower.", "Formation energy: −0.830 eV per atom, from bcc Cs (space group Im-3m), hcp Zn (space group P6_3/mmc), Ge (space group Fd-3m) and orthorhombic S₈ (space group Fddd).", "Magnetism: no moments survive from a start with parallel spins.", "Band gap (r²SCAN-L): 2.33 eV, direct, at Γ."]}, "run_times": {"this_calculation": ["The learned potential PET-MAD, first guess at the structure, which DFT may not use (56 atoms): 15 s on 4 vCPUs (Intel Xeon).", "VASP, r²SCAN-L single point, 2 runs (56 atoms, 4 k-points, spin-polarised, light settings): 49 to 90 min each on 16 vCPUs.", "VASP, r²SCAN-L single point, 2 runs (56 atoms, 20 k-points): 35 to 40 min each on 32 vCPUs (AMD EPYC).", "The learned potential PET-OMat, finite-difference Hessian to precondition DFT's relaxation, 4 runs (56 atoms): 19 to 22 s each on 4 vCPUs, summing to 80 s.", "VASP, r²SCAN-L relaxation, 4 runs (56 atoms): from 19 min (3 k-points, 3 steps) to 1.8 h (4 k-points, 9 steps) on 32 vCPUs (AMD EPYC), summing to 4.8 h.", "VASP, r²SCAN-L single point with band energies (56 atoms, 8 k-points, bands at 48 k-points): 1.7 h on 32 vCPUs (AMD EPYC).", "Together these used 285 vCPU-hours."]}}